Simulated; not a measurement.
{"formula": "C19H13BrOS", "space_group": "P-1", "property": "relaxed structure and formation energy", "method": {"name": "r²SCAN+rVV10", "program": "dft", "known_error": "On molecular and organic crystals with hydrogen in our tests, none with a Hubbard U, it put 14 formation energies 0.1 eV per atom below their measured enthalpies, and made volumes 5% too small, on average. Its competing phases and elements may have used any of our builds. Put on one zero, their energies agreed within 0.13 meV per atom in nine of ten, but about one magnetic run in fifty ended in another state."}, "notes": ["The hull is built from a list of measured and predicted phases of these elements, in the same method. Most of those were relaxed by a learned potential and then loosely by DFT, which in a few left the potential's cell as it was.", "The formation energy leaves out zero-point energy, which matters with so much hydrogen.", "The cohesive energy is relative to free atoms, and not to free molecules.", "An organic compound can lie far above the hull and still keep, since its bonds change only over high barriers.", "The groups are judged by their atoms' distances, and leave out bonds to metals.", "A label such as C1 counts that element's sites, in the structure's order.", "The formation energy is relative to graphite, H₂ molecules, O₂ molecules, orthorhombic S₈ and solid Br₂.", "Our list of phases has no other structure of this formula, so none was compared.", "In a crystal of molecules, the gap in r²SCAN+rVV10 was typically 35 to 45% narrower than by G₀W₀ in our tests."], "structure": {"cell": {"a": 9.266, "b": 9.37, "c": 9.723, "alpha": 94.25, "beta": 115.6, "gamma": 106.03}, "sites": [["C", "2i", 0.01, 0.3889, 0.1343], ["C", "2i", 0.0724, 0.9053, 0.8151], ["C", "2i", 0.0788, 0.1563, 0.1745], ["C", "2i", 0.1192, 0.3061, 0.1452], ["C", "2i", 0.1323, 0.8905, 0.4677], ["C", "2i", 0.1374, 0.6747, 0.8572], ["C", "2i", 0.1796, 0.8233, 0.8331], ["C", "2i", 0.1966, 0.0798, 0.1916], ["C", "2i", 0.2159, 0.9398, 0.2341], ["C", "2i", 0.2664, 0.371, 0.1274], ["C", "2i", 0.3357, 0.149, 0.1692], ["C", "2i", 0.3405, 0.3498, 0.6253], ["C", "2i", 0.3502, 0.2856, 0.7519], ["C", "2i", 0.3623, 0.9342, 0.2338], ["C", "2i", 0.3747, 0.293, 0.1364], ["C", "2i", 0.4285, 0.3251, 0.5462], ["C", "2i", 0.4506, 0.1946, 0.7998], ["C", "2i", 0.4579, 0.8311, 0.2769], ["C", "2i", 0.4703, 0.7643, 0.4038], ["H", "2i", 0.0467, 0.5054, 0.1221], ["H", "2i", 0.0394, 0.8205, 0.4975], ["H", "2i", 0.1048, 0.0196, 0.7956], ["H", "2i", 0.1238, 1.0044, 0.4683], ["H", "2i", 0.2193, 0.6089, 0.8657], ["H", "2i", 0.2595, 0.8978, 0.5533], ["H", "2i", 0.2958, 0.8726, 0.8258], ["H", "2i", 0.2917, 0.4851, 0.106], ["H", "2i", 0.2796, 0.3045, 0.8117], ["H", "2i", 0.4032, 0.7851, 0.4665], ["H", "2i", 0.4163, 0.3729, 0.4454], ["H", "2i", 0.4583, 0.143, 0.8979], ["H", "2i", 0.4872, 0.3413, 0.123], ["O", "2i", 0.4347, 0.0601, 0.1909], ["S", "2i", 0.0805, 0.7979, 0.2738], ["Br", "2i", 0.2043, 0.4748, 0.5572]], "relaxed_in": "r²SCAN+rVV10", "before_relaxation": {"source": "a measured one from the Crystallography Open Database", "space_group": "P-1", "cell": {"a": 9.359, "b": 9.487, "c": 9.86, "alpha": 94.35, "beta": 115.27, "gamma": 105.31}, "sites": [["C", "2i", 0.0078, 0.3827, 0.1343], ["C", "2i", 0.0704, 0.9066, 0.8168], ["C", "2i", 0.0794, 0.154, 0.1742], ["C", "2i", 0.1185, 0.3017, 0.146], ["C", "2i", 0.1334, 0.8848, 0.4632], ["C", "2i", 0.1365, 0.6793, 0.8574], ["C", "2i", 0.1769, 0.8259, 0.8338], ["C", "2i", 0.1981, 0.0786, 0.1918], ["C", "2i", 0.218, 0.9392, 0.2339], ["C", "2i", 0.265, 0.3655, 0.13], ["C", "2i", 0.3356, 0.1469, 0.1728], ["C", "2i", 0.3406, 0.3483, 0.6275], ["C", "2i", 0.3515, 0.2858, 0.7518], ["C", "2i", 0.3633, 0.9339, 0.236], ["C", "2i", 0.3736, 0.2896, 0.1407], ["C", "2i", 0.4267, 0.3236, 0.5482], ["C", "2i", 0.4509, 0.1956, 0.7985], ["C", "2i", 0.4596, 0.8312, 0.2784], ["C", "2i", 0.4734, 0.7657, 0.4039], ["H", "2i", 0.0348, 0.4826, 0.1204], ["H", "2i", 0.0662, 0.8171, 0.5002], ["H", "2i", 0.0981, 0.0047, 0.7988], ["H", "2i", 0.1084, 0.9789, 0.461], ["H", "2i", 0.2099, 0.6235, 0.8676], ["H", "2i", 0.2525, 0.9053, 0.5321], ["H", "2i", 0.2783, 0.8693, 0.8295], ["H", "2i", 0.2878, 0.4637, 0.1114], ["H", "2i", 0.2918, 0.3042, 0.8048], ["H", "2i", 0.4134, 0.7828, 0.457], ["H", "2i", 0.4173, 0.3673, 0.4625], ["H", "2i", 0.4585, 0.1515, 0.8836], ["H", "2i", 0.4695, 0.3313, 0.1272], ["O", "2i", 0.4368, 0.0596, 0.1958], ["S", "2i", 0.0839, 0.7982, 0.2715], ["Br", "2i", 0.2044, 0.472, 0.561]]}}, "values": {"formation_energy_eV_per_atom": -0.019, "energy_above_hull_meV_per_atom": 191, "cohesive_energy_eV_per_atom": 5.28, "band_gap_eV": 2.56, "gap_is_direct": false, "least_direct_gap_eV": 2.63, "density_g_per_cm3": 1.72, "volume_Å3_per_atom": 10.19, "magnetic_order": "none", "covalent_groups_of_non_metals_per_formula_unit": {"C19H13BrOS": 1}, "dimensions_of_bonding": 0, "is_polar": false, "nearest_neighbours_Å": {"C–H": 1.08, "C–O": 1.36, "C–C": 1.37, "C–S": 1.75, "C–Br": 1.9}, "neighbours": {"C1, C2, C6, C7, C10, C13, C15, C16, C17 and C19": "1 H at 1.08 to 1.09 Å and 2 C at 1.37 to 1.42 Å (C–C–C 116 to 122°)", "C3, C4, C8 and C18": "3 C at 1.39 to 1.45 Å", "C5": "3 H at 1.09 Å and 1 S at 1.81 Å", "C9": "2 C at 1.37 and 1.44 Å (107° apart) and 1 S at 1.75 Å", "C11 and C14": "1 O at 1.36 to 1.38 Å and 2 C at 1.37 to 1.45 Å", "C12": "2 C at 1.39 Å (122° apart) and 1 Br at 1.90 Å", "H1, H2, H3, H4, H5, H6, H7, H8, H9, H10, H11, H12 and H13": "1 C at 1.08 to 1.09 Å", "O": "2 C at 1.36 and 1.38 Å (107° apart)", "S": "2 C at 1.75 and 1.81 Å (100° apart)", "Br": "1 C at 1.90 Å"}, "lowest_mixture_of_other_formulas": [{"formula": "C", "share_of_atoms": 0.471}, {"formula": "CH4", "space_group": "I-43m", "share_of_atoms": 0.357, "formation_energy_eV_per_atom": -0.258, "structure_is_from": "the Materials Project"}, {"formula": "(H3O)Br", "space_group": "R3m", "share_of_atoms": 0.143, "formation_energy_eV_per_atom": -0.827, "structure_is_from": "the Materials Project"}, {"formula": "S", "share_of_atoms": 0.029}], "energy_above_that_mixture_meV_per_atom": 191}, "measured": ["Measured at 173 K: a = 9.359 Å, b = 9.487 Å, c = 9.860 Å, α = 94.35°, β = 115.27° and γ = 105.31° (Choi et al., Acta Crystallographica E, 2007; COD 2213966). The relaxed volume is 4.3% smaller. In the measured cell, the relaxed fractional coordinates put every atom but H within 0.08 Å of its measured place, and every H within 0.26 Å. A measured place of H is often rough, above all where it was found with X-rays, which hardly see H and put it too near the atom that it is bonded to."], "notes_on_the_results": {"notes": ["DFT reaches this structure both by itself and after a learned potential has taken the relaxation's first steps. No distortion of lower symmetry was looked for, except any that an order of spins or orbitals brings, so the crystal may be unstable against one.", "The strongest bonds, judged by their lengths, form separate C₁₉H₁₃OSBr groups, and the shortest contact between those is H–H at 2.13 Å. Between atoms other than H it is C–O at 3.39 Å.", "No moments survive from a start with parallel spins.", "The band gap is indirect, from the zone-boundary point k = (0.5, 0, −0.5) to the zone-boundary point k = (0, 0.5, −0.5). The least direct gap lies at the zone-boundary point k = (0, 0.5, −0.5). Here k is in the reciprocal axes of the conventional cell."]}, "run_times": {"relaxation_and_ground_state": ["The learned potential PET-MAD, first guess at the structure, which DFT may not use (70 atoms): 38 s on 4 vCPUs (AMD EPYC).", "r²SCAN+rVV10 single point, 2 runs (70 atoms, spin-polarised): 12 s (12 k-points) and 30 s (18 k-points) on 16 vCPUs.", "r²SCAN+rVV10 relaxation, 5 runs (70 atoms): from 24 s (18 k-points, 2 steps) to 42 s (4×4×4 k-mesh, 2 steps) on 16 vCPUs (Intel Xeon), summing to 2.8 min.", "r²SCAN+rVV10 single point with band energies, 2 runs (70 atoms, 18 k-points): 32 s (bands at 44 k-points) and 65 s (bands at 80 k-points) on 16 vCPUs (Intel Xeon).", "Together these used 85 vCPU-minutes."]}}